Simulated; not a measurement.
{"formula": "Sr2ScTaO6", "space_group": "Fm-3m", "property": "Bader charges", "method": {"name": "r²SCAN, with Bader's analysis of the density", "program": "our DFT code", "known_error": "In our tests on over 100 crystals, our DFT code's and VASP's mean charges of an element differed by 0.01 e in the median, and by about 0.3 e at most, in perchlorates, where our DFT code's match a calculation with all the electrons."}, "notes": ["A Bader charge is not an oxidation state: in a salt it's usually smaller, and in an alloy it also counts how the atoms share the space.", "Our own script averages the atoms' charges, and gives any maximum of the density on a bond between two like atoms of a non-metal or metalloid to those atoms.", "The values leave out spin–orbit coupling.", "The remaining notes are on the crystal's structure and ground state.", "In a wide-gap oxide of Ti, V, Nb, Ta, Mo or W, the gap in r²SCAN is typically 0 to 15% below the measured edge of absorption, by our tests."], "caution": "The crystal's structure or ground state is in some doubt; see the notes after the results.", "values": {"mean_charges_e": {"Sr": 1.64, "Sc": 2.1, "Ta": 3.0, "O": -1.4}, "mean_basin_volumes_Å3": {"Sr": 16.7, "Sc": 7.9, "Ta": 8.7, "O": 13.8}}, "structure": {"cell": {"a": 8.093}, "sites": [["Sr", "8c", 0.25, 0.25, 0.25], ["Sc", "4a", 0, 0, 0], ["Ta", "4b", 0.5, 0.5, 0.5], ["O", "24e", 0.2558, 0, 0]], "relaxed_in": "r²SCAN", "starting_structure": "a guess, made by putting other elements into a known structure and scaling its cell"}, "ground_state": {"method": "r²SCAN", "program": "our DFT code", "energy_above_hull_meV_per_atom": 20, "magnetic_order": "none"}, "notes_on_the_results": {"notes": ["The remaining notes are on the crystal's structure and ground state.", "The crystal lies 20 meV per atom above another structure of this formula, one from the Materials Project in space group P2_1/c."]}, "run_times": {"this_property": ["Our DFT code, r²SCAN single point with Bader charges (10 atoms, 7×7×7 k-mesh): 10 s on 4 vCPUs (AMD EPYC)."]}}